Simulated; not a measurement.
{"formula": "C21H14N2OS", "space_group": "P-1", "property": "refractive index and optical absorption", "method": {"name": "r²SCAN+rVV10 by independent particles, moved to HSE06's gap, without excitons, local fields, phonons or spin–orbit coupling", "program": "dft", "known_error": "In our tests on three crystals of molecules or rare-gas atoms the refractive index was 6 to 9% too high, partly because their relaxed cells are denser than the measured ones."}, "notes": ["Local fields, which are strong in a molecule or a molecular ion, would lower the index most along its bonds, and can halve the birefringence, though they hardly changed a carbonate's.", "The onsets rest on HSE06's gap, which is too narrow in such crystals, and leave out excitons, which lower a real edge and so take back much of that error, or reverse it. In our two tests, that gap lay 0.3 and 0.4 eV above the measured edge of absorption.", "The remaining notes are on the crystal's structure and ground state.", "In a crystal of molecules, the gap in r²SCAN+rVV10 was typically 35 to 45% narrower than by G₀W₀ in our tests."], "values": {"refractive_index_at_long_wavelengths": 1.87, "electronic_permittivity": 3.5, "refractive_index_at_589_nm": 1.94, "refractive_index_at_589_nm_by_polarisation": {"at 28° from a": 1.79, "at 41° from b": 1.99, "at 40° from c": 2.04}, "birefringence_at_long_wavelengths": 0.216, "birefringence_at_589_nm": 0.25, "abbe_number": 16, "onset_of_direct_absorption_at_1_per_μm_eV": 3.63, "onset_above_band_gap_eV": 0.04, "onset_of_direct_absorption_at_10_per_μm_eV": 3.64, "direct_absorption_at_589_nm_per_μm": 0, "efficiency_of_an_ideal_solar_cell_0.5_μm_thick_by_direct_absorption_percent": 0.8}, "structure": {"cell": {"a": 8.131, "b": 8.536, "c": 11.793, "alpha": 101.41, "beta": 101.18, "gamma": 93.73}, "sites": [["C", "2i", -0.0016, 0.1761, 0.2591], ["C", "2i", 0.0372, 0.0718, 0.1638], ["C", "2i", 0.0748, 0.3403, 0.8647], ["C", "2i", 0.1001, 0.4283, 0.7796], ["C", "2i", 0.1267, 0.28, 0.3398], ["C", "2i", 0.1613, 0.3897, 0.98], ["C", "2i", 0.1823, 0.8176, 0.7277], ["C", "2i", 0.2033, 0.0698, 0.1498], ["C", "2i", 0.2089, 0.5673, 0.8104], ["C", "2i", 0.2117, 0.9766, 0.5541], ["C", "2i", 0.2177, 0.8485, 0.6134], ["C", "2i", 0.2668, 0.9348, 0.45], ["C", "2i", 0.2761, 0.7155, 0.5546], ["C", "2i", 0.2862, 0.5884, 0.6219], ["C", "2i", 0.276, 0.5305, 0.0142], ["C", "2i", 0.2918, 0.2807, 0.3247], ["C", "2i", 0.2991, 0.6233, 0.9292], ["C", "2i", 0.3306, 0.1754, 0.2295], ["C", "2i", 0.3728, 0.5846, 0.1303], ["C", "2i", 0.4823, 0.7222, 0.1569], ["C", "2i", 0.4933, 0.8061, 0.0667], ["H", "2i", -0.0162, 0.2345, 0.8381], ["H", "2i", 0.0319, 0.3881, 0.6886], ["H", "2i", 0.0631, 1.0079, 0.8997], ["H", "2i", 0.0982, 0.3607, 0.4151], ["H", "2i", 0.1423, 0.323, 0.0466], ["H", "2i", 0.1707, 0.0931, 0.5836], ["H", "2i", 0.2332, 0.9871, 0.076], ["H", "2i", 0.2645, 0.8993, 0.8038], ["H", "2i", 0.2777, 1.0079, 0.3863], ["H", "2i", 0.3891, 0.3628, 0.3887], ["H", "2i", 0.3606, 0.5156, 0.1968], ["H", "2i", 0.4584, 0.1772, 0.2154], ["H", "2i", 0.4227, 0.0832, 0.9145], ["H", "2i", 0.4395, 0.2354, 0.7552], ["O", "2i", 0.3333, 0.4548, 0.5991], ["N", "2i", 0.2322, 0.654, 0.7239], ["N", "2i", 0.406, 0.7608, 0.9571], ["S", "2i", 0.3271, 0.7439, 0.4261]], "relaxed_in": "r²SCAN+rVV10", "starting_structure": "a measured one from the Crystallography Open Database"}, "ground_state": {"method": "r²SCAN+rVV10", "program": "dft", "energy_above_hull_meV_per_atom": 220, "magnetic_order": "none"}, "notes_on_the_results": {"notes": ["Every transition is moved up by 0.74 eV, which makes the least direct gap 3.63 eV, as in HSE06. The band gap in HSE06 is 3.59 eV, and without phonons nothing is absorbed between the two.", "The transition across r²SCAN+rVV10's least direct gap, at Γ, is weak: its Kane energy 2|p|²/m is 0.43 eV, as a mean over polarisations. The first transition at that point whose mean Kane energy is 1 eV or more lies 0.59 eV higher. But absorption is strong just above that gap, so the transition across the least direct gap doesn't describe the edge.", "Some polarisation reaches 1 per μm at 3.63 eV, and at 4.22 eV all of them do, a spread of 0.59 eV. The first polarisation lies at 29° from c and the last at 45° from a, 82° apart.", "Up to 11 eV, the mean ε₂, smoothed by 0.1 eV, has peaks of 5.5 at 4.9 eV, 4.8 at 5.9 eV and 2.1 at 8.1 eV.", "The remaining notes are on the crystal's structure and ground state.", "Its volume ends 6% smaller than in the measured structure from which it began. The calculation leaves out thermal and zero-point expansion."]}, "run_times": {"this_property": ["HSE06 single point with band energies (78 atoms, 12 k-points, bands at 7 k-points): 49 s on 32 vCPUs (Intel Xeon).", "r²SCAN+rVV10 single point with independent-particle optics (78 atoms, 30 k-points, 309 bands, k·p interpolation between the k-points): 92 s on 16 vCPUs (Intel Xeon).", "r²SCAN+rVV10 single point with independent-particle optics (78 atoms, 30 k-points, 1 k-point for the optics, 109 empty bands): 32 s on 16 vCPUs (AMD EPYC).", "Together these used 59 vCPU-minutes."]}}